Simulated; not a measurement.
{"formula": "Sc2Zr", "space_group": "C2/m", "property": "plasma frequency and Fermi velocity", "method": {"name": "r²SCAN", "program": "The DFT code and BoltzTraP2 26.3.1", "known_error": "In our tests on 28 metals, its plasma frequencies missed the measured ones by 13% in the median and were mostly too high, most of all in the magnets Fe and FeSn, at 1.7 and 2.6 times the measured."}, "notes": ["BoltzTraP2 interpolated the bands from 1006 irreducible k-points. The sums over the Fermi surface are at 300 K, without spin–orbit coupling. The plasma frequency is Drude's, unscreened. All electrons are taken to have one mean free path λ, which isn't calculated. Correlations that make electrons heavier are left out.", "These are the figures of the magnetic order that is given, and can change much with that order."], "caution": "The crystal's structure or ground state is in some doubt; see the notes after the results.", "structure": {"cell": {"a": 11.899, "b": 3.29, "c": 7.644, "beta": 103.48}, "sites": [["Sc", "4i", 0.134, 0, 0.0297], ["Sc", "4i", 0.1922, 0, 0.6378], ["Zr", "4i", 0.4783, 0, 0.6921]], "relaxed_in": "r²SCAN", "starting_structure": "a calculated one from the Materials Project"}, "values": {"plasma_frequency_eV": 2.46, "rms_fermi_velocity_1e5_m_per_s": 2.65, "resistivity_times_mean_free_path_1e-16_ohm_m2": 22.8, "lowest_plasma_frequency_eV": 2.05, "highest_plasma_frequency_eV": 2.94, "resistivity_times_mean_free_path_along_best_axis_1e-16_ohm_m2": 15.6, "resistivity_times_mean_free_path_along_worst_axis_1e-16_ohm_m2": 33.5, "spin_polarisation_of_current_percent": 14}, "ground_state": {"method": "r²SCAN", "program": "dft", "energy_above_hull_meV_per_atom": 5, "magnetic_order": "ferromagnetic", "kind_of_order_is_decided_in_this_method": false}, "notes_on_the_results": {"notes": ["The plasma frequency is 2.94 eV along b, 2.30 at 20° from [10−1] and 2.05 at 5° from [101], with a root mean square of 2.46.", "The resistivity times λ is 15.6 × 10⁻¹⁶ Ω m² along b, 26.6 at 18° from c and 33.5 at 18° from the normal to the bc plane, with a harmonic mean of 22.8.", "The mean plasma frequency is 1.85 eV for the majority spin and 1.61 eV for the minority spin, which add in squares. In these sums the two spins have 0.52 and 0.28 states per eV and atom, with root-mean-square velocities of 2.48 and 2.94 × 10⁵ m/s. With one relaxation time, the current's spin polarisation is 14%, in favour of the majority spin.", "The remaining notes are on the crystal's structure and ground state.", "The magnetic order is undecided, since the lowest states are too close to rank with confidence. DFT often gives a metal weak moments that the real one lacks, so this one's may not be real."]}, "run_times": {"this_property": ["r²SCAN single point with band energies, 5 runs (6 atoms, 768 k-points, spin-polarised): from 24 s (bands at 138 k-points) to 43 s (bands at 1,006 k-points) on 16 vCPUs (AMD EPYC), summing to 2.6 min.", "BoltzTraP2, band interpolation and Boltzmann transport, 3 runs (6 atoms, 14 bands): from 5 s (138 irreducible k-points) to 9 s (1,006 irreducible k-points) on 4 vCPUs, summing to 22 s.", "Together these used 43 vCPU-minutes."]}}